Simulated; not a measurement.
{"formula": "Sc7V9O24", "space_group": "P1", "property": "electric field gradients and quadrupole couplings", "method": {"name": "r²SCAN+U (U = 1 eV on V)", "program": "dft", "known_error": "In our tests on 74 crystals, none a known magnet or with a U, 83 quadrupole couplings lay typically 10% from the measured ones, but small ones can be far off, and in four salts with nearly degenerate d orbitals Fe's Mössbauer splittings were mostly 1.6 to 3 times too large."}, "notes": ["The gradients are for atoms at rest. Vzz is the tensor's principal value of largest size. A coupling is the size of eQVzz/h, for the isotope's tabulated quadrupole moment Q (Stone, IAEA, INDC(NDS)-0833, 2021). A site's number counts its element's sites in the structure's order.", "The gradients are those of the magnetic state, whose order, uneven filling of the orbitals or slight distortion can give a site a gradient or an asymmetry that the structure's symmetry forbids. Where it makes a site's atoms differ, the largest is given. An NQR line leaves out the hyperfine field of that order, which would split it.", "The remaining notes are on the crystal's structure and ground state.", "In our tests on oxides, the gap in r²SCAN with a U missed measured ones by 0.5 eV on average, and was about as often too wide as too narrow.", "r²SCAN+U can choose the wrong magnetic order, or give one to a crystal that really has none."], "caution": "Some of these results are doubtful; see the notes after them.", "structure": {"cell": {"a": 8.275, "b": 8.294, "c": 8.337, "alpha": 109.56, "beta": 109.8, "gamma": 108.78}, "sites": [["Sc", "1a", 0, 0, 0], ["Sc", "1a", 0.0405, 0.2144, 0.7518], ["Sc", "1a", 0.2498, 0.4637, 0.2855], ["Sc", "1a", 0.4938, 0.9976, 0.4994], ["Sc", "1a", 0.5287, 0.7836, 0.8189], ["Sc", "1a", 0.7466, 0.9583, 0.2851], ["Sc", "1a", 0.8196, 0.533, 0.7856], ["V", "1a", 0.0342, 0.7137, 0.2557], ["V", "1a", 0.0669, 0.4973, 0.5665], ["V", "1a", 0.2821, 0.7479, 0.0345], ["V", "1a", 0.286, 0.2492, 0.5353], ["V", "1a", 0.3151, 0.0295, 0.7827], ["V", "1a", 0.5314, 0.2784, 0.3124], ["V", "1a", 0.5671, 0.4929, 0.0681], ["V", "1a", 0.7802, 0.2508, 0.0401], ["V", "1a", 0.7881, 0.7426, 0.5316], ["O", "1a", 0.0099, 0.2604, -0.0016], ["O", "1a", 0.0136, 0.4954, 0.3151], ["O", "1a", 0.0157, 0.2185, 0.4906], ["O", "1a", 0.064, 0.9766, 0.7762], ["O", "1a", 0.0581, 0.4851, 0.8125], ["O", "1a", 0.0618, 0.7933, 0.0564], ["O", "1a", 0.2301, 0.9808, 0.5028], ["O", "1a", 0.2586, 0.2031, 0.2612], ["O", "1a", 0.2629, 0.7759, 0.787], ["O", "1a", 0.292, 0.7134, 0.2711], ["O", "1a", 0.3293, 0.5119, 0.5714], ["O", "1a", 0.3299, 0.2937, 0.8127], ["O", "1a", 0.5035, 0.6965, 0.0257], ["O", "1a", 0.5145, 0.0184, 0.2575], ["O", "1a", 0.5168, 0.5177, 0.2905], ["O", "1a", 0.5547, 0.0158, 0.7649], ["O", "1a", 0.5498, 0.287, 0.5774], ["O", "1a", 0.5456, 0.2291, 0.0674], ["O", "1a", 0.7396, 0.7394, 0.7533], ["O", "1a", 0.7491, 0.9756, 0.5454], ["O", "1a", 0.7744, 0.4727, -0.0041], ["O", "1a", 0.7922, 0.0247, 0.082], ["O", "1a", 0.8149, 0.505, 0.5158], ["O", "1a", 0.8297, 0.7479, 0.3082]], "relaxed_in": "r²SCAN+U (U = 1 eV on V)", "starting_structure": "a calculated one from the Materials Project"}, "values": {"sites": {"Sc1": {"Vzz_1e21_V_per_m2": -2.37, "asymmetry": 0.6, "isotope": "45Sc", "quadrupole_coupling_size_MHz": 12.6, "highest_NQR_line_MHz": 2.6}, "Sc2": {"Vzz_1e21_V_per_m2": -3.71, "asymmetry": 0.65, "isotope": "45Sc", "quadrupole_coupling_size_MHz": 19.7, "highest_NQR_line_MHz": 4.04}, "Sc3": {"Vzz_1e21_V_per_m2": -3.8, "asymmetry": 0.53, "isotope": "45Sc", "quadrupole_coupling_size_MHz": 20.2, "highest_NQR_line_MHz": 4.21}, "Sc4": {"Vzz_1e21_V_per_m2": -3.22, "asymmetry": 0.37, "isotope": "45Sc", "quadrupole_coupling_size_MHz": 17.1, "highest_NQR_line_MHz": 3.62}, "Sc5": {"Vzz_1e21_V_per_m2": -3.68, "asymmetry": 0.56, "isotope": "45Sc", "quadrupole_coupling_size_MHz": 19.6, "highest_NQR_line_MHz": 4.06}, "Sc6": {"Vzz_1e21_V_per_m2": -3.07, "asymmetry": 0.77, "isotope": "45Sc", "quadrupole_coupling_size_MHz": 16.3, "highest_NQR_line_MHz": 3.28}, "Sc7": {"Vzz_1e21_V_per_m2": -3.15, "asymmetry": 0.43, "isotope": "45Sc", "quadrupole_coupling_size_MHz": 16.7, "highest_NQR_line_MHz": 3.52}, "V1": {"Vzz_1e21_V_per_m2": -6.79, "asymmetry": 0.63, "Vzz_axis": "at 48° to its shortest bond (to O)", "isotope": "51V", "quadrupole_coupling_size_MHz": 8.53, "highest_NQR_line_MHz": 1.75}, "V2": {"Vzz_1e21_V_per_m2": -6.26, "asymmetry": 0.71, "Vzz_axis": "at 46° to its shortest bond (to O)", "isotope": "51V", "quadrupole_coupling_size_MHz": 7.87, "highest_NQR_line_MHz": 1.6}, "V3": {"Vzz_1e21_V_per_m2": -7.71, "asymmetry": 0.72, "Vzz_axis": "at 89° to its shortest bond (to O)", "isotope": "51V", "quadrupole_coupling_size_MHz": 9.69, "highest_NQR_line_MHz": 1.96}, "V4": {"Vzz_1e21_V_per_m2": -7.6, "asymmetry": 0.6, "Vzz_axis": "towards a neighbouring O", "isotope": "51V", "quadrupole_coupling_size_MHz": 9.55, "highest_NQR_line_MHz": 1.97}, "V5": {"Vzz_1e21_V_per_m2": 7.6, "asymmetry": 0.92, "Vzz_axis": "at 84° to its shortest bond (to O)", "isotope": "51V", "quadrupole_coupling_size_MHz": 9.56, "highest_NQR_line_MHz": 1.86}, "V6": {"Vzz_1e21_V_per_m2": -6.77, "asymmetry": 0.6, "Vzz_axis": "at 79° to its shortest bond (to O)", "isotope": "51V", "quadrupole_coupling_size_MHz": 8.51, "highest_NQR_line_MHz": 1.76}, "V7": {"Vzz_1e21_V_per_m2": -6.28, "asymmetry": 0.61, "Vzz_axis": "at 44° to its shortest bond (to O)", "isotope": "51V", "quadrupole_coupling_size_MHz": 7.89, "highest_NQR_line_MHz": 1.62}, "V8": {"Vzz_1e21_V_per_m2": -7.81, "asymmetry": 0.54, "Vzz_axis": "towards a neighbouring O", "isotope": "51V", "quadrupole_coupling_size_MHz": 9.82, "highest_NQR_line_MHz": 2.04}, "V9": {"Vzz_1e21_V_per_m2": -7.58, "asymmetry": 0.67, "Vzz_axis": "at 85° to its shortest bond (to O)", "isotope": "51V", "quadrupole_coupling_size_MHz": 9.53, "highest_NQR_line_MHz": 1.94}, "O1": {"Vzz_1e21_V_per_m2": 2.21, "asymmetry": 0.33, "isotope": "17O", "quadrupole_coupling_size_MHz": 1.36, "highest_NQR_line_MHz": 0.401}, "O2": {"Vzz_1e21_V_per_m2": -4.81, "asymmetry": 0.31, "isotope": "17O", "quadrupole_coupling_size_MHz": 2.98, "highest_NQR_line_MHz": 0.876}, "O3": {"Vzz_1e21_V_per_m2": -3.66, "asymmetry": 0.78, "isotope": "17O", "quadrupole_coupling_size_MHz": 2.27, "highest_NQR_line_MHz": 0.622}, "O4": {"Vzz_1e21_V_per_m2": -3.47, "asymmetry": 0.55, "isotope": "17O", "quadrupole_coupling_size_MHz": 2.15, "highest_NQR_line_MHz": 0.613}, "O5": {"Vzz_1e21_V_per_m2": 1.67, "asymmetry": 0.97, "isotope": "17O", "quadrupole_coupling_size_MHz": 1.03, "highest_NQR_line_MHz": 0.275}, "O6": {"Vzz_1e21_V_per_m2": 2.87, "asymmetry": 0.67, "isotope": "17O", "quadrupole_coupling_size_MHz": 1.78, "highest_NQR_line_MHz": 0.496}, "O7": {"Vzz_1e21_V_per_m2": -3.24, "asymmetry": 0.15, "isotope": "17O", "quadrupole_coupling_size_MHz": 2.01, "highest_NQR_line_MHz": 0.6}, "O8": {"Vzz_1e21_V_per_m2": -3.41, "asymmetry": 0.92, "isotope": "17O", "quadrupole_coupling_size_MHz": 2.11, "highest_NQR_line_MHz": 0.566}, "O9": {"Vzz_1e21_V_per_m2": -4.79, "asymmetry": 0.33, "isotope": "17O", "quadrupole_coupling_size_MHz": 2.97, "highest_NQR_line_MHz": 0.872}, "O10": {"Vzz_1e21_V_per_m2": 1.88, "asymmetry": 0.98, "isotope": "17O", "quadrupole_coupling_size_MHz": 1.16, "highest_NQR_line_MHz": 0.309}, "O11": {"Vzz_1e21_V_per_m2": -2.17, "asymmetry": 0.28, "isotope": "17O", "quadrupole_coupling_size_MHz": 1.34, "highest_NQR_line_MHz": 0.397}, "O12": {"Vzz_1e21_V_per_m2": 2.07, "asymmetry": 0.71, "isotope": "17O", "quadrupole_coupling_size_MHz": 1.28, "highest_NQR_line_MHz": 0.356}, "O13": {"Vzz_1e21_V_per_m2": 2.77, "asymmetry": 0.88, "isotope": "17O", "quadrupole_coupling_size_MHz": 1.71, "highest_NQR_line_MHz": 0.462}, "O14": {"Vzz_1e21_V_per_m2": -3.81, "asymmetry": 0.45, "isotope": "17O", "quadrupole_coupling_size_MHz": 2.36, "highest_NQR_line_MHz": 0.683}, "O15": {"Vzz_1e21_V_per_m2": 2.24, "asymmetry": 0.42, "isotope": "17O", "quadrupole_coupling_size_MHz": 1.39, "highest_NQR_line_MHz": 0.403}, "O16": {"Vzz_1e21_V_per_m2": 1.81, "asymmetry": 0.94, "isotope": "17O", "quadrupole_coupling_size_MHz": 1.12, "highest_NQR_line_MHz": 0.299}, "O17": {"Vzz_1e21_V_per_m2": 1.61, "asymmetry": 0.85, "isotope": "17O", "quadrupole_coupling_size_MHz": 0.995, "highest_NQR_line_MHz": 0.27}, "O18": {"Vzz_1e21_V_per_m2": -1.4, "asymmetry": 0.61, "isotope": "17O", "quadrupole_coupling_size_MHz": 0.866, "highest_NQR_line_MHz": 0.244}, "O19": {"Vzz_1e21_V_per_m2": -2.76, "asymmetry": 0.9, "isotope": "17O", "quadrupole_coupling_size_MHz": 1.71, "highest_NQR_line_MHz": 0.459}, "O20": {"Vzz_1e21_V_per_m2": 2.57, "asymmetry": 0.33, "isotope": "17O", "quadrupole_coupling_size_MHz": 1.59, "highest_NQR_line_MHz": 0.468}, "O21": {"Vzz_1e21_V_per_m2": 2.42, "asymmetry": 0.7, "isotope": "17O", "quadrupole_coupling_size_MHz": 1.5, "highest_NQR_line_MHz": 0.417}, "O22": {"Vzz_1e21_V_per_m2": 2.59, "asymmetry": 0.98, "isotope": "17O", "quadrupole_coupling_size_MHz": 1.6, "highest_NQR_line_MHz": 0.425}, "O23": {"Vzz_1e21_V_per_m2": -3.47, "asymmetry": 0.24, "isotope": "17O", "quadrupole_coupling_size_MHz": 2.15, "highest_NQR_line_MHz": 0.637}, "O24": {"Vzz_1e21_V_per_m2": -1.98, "asymmetry": 0.88, "isotope": "17O", "quadrupole_coupling_size_MHz": 1.22, "highest_NQR_line_MHz": 0.33}}}, "ground_state": {"method": "r²SCAN+U", "program": "dft", "energy_above_hull_meV_per_atom": 13, "magnetic_order": "ferromagnetic", "kind_of_order_is_decided_in_this_method": false}, "notes_on_the_results": {"notes": ["By Löwdin's projections, V3's d orbitals hold 3.26 electrons, and dxy + dx²−y² − (dxz + dyz)/2 − dz² is −0.68, with z along the axis of Vzz; V5's d orbitals hold 3.26 electrons, and dxy + dx²−y² − (dxz + dyz)/2 − dz² is +0.30, with z along the axis of Vzz; V8's d orbitals hold 3.26 electrons, and dxy + dx²−y² − (dxz + dyz)/2 − dz² is −0.68, with z along the axis of Vzz. These counts move charge from anions to cations, so they compare only between sites with like neighbours, and to about 0.03 electron. A positive imbalance makes Vzz more positive, but uneven p orbitals, which aren't counted, often outweigh it.", "Where the asymmetry is near 1, Vzz's sign and axis say little.", "The remaining notes are on the crystal's structure and ground state.", "The magnetic order is undecided, since the lowest states are too close to rank with confidence.", "The gap depends on the order: in r²SCAN+U and on the same k-points, another state, with opposed spins and no net moment, has a gap that is 0.09 eV wider.", "The electrons with a U may settle in several states, and this is the lowest that a search found in this cell."]}, "run_times": {"this_property": ["r²SCAN+U single point with electric field gradients (40 atoms, 96 k-points, spin-polarised): 4.6 min on 16 vCPUs (AMD EPYC).", "r²SCAN+U single point (40 atoms, 96 k-points, spin-polarised): 4.3 min on 16 vCPUs (AMD EPYC).", "Together these used 2.4 vCPU-hours."]}}